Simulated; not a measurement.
{"formula": "ZrCoP", "space_group": "Pnma", "property": "phonon-limited electrical resistivity", "method": {"name": "An attempt at harmonic phonons and their coupling to the electrons by linear response in r²SCAN, without spin–orbit coupling, and then at the Boltzmann equation, whose result our own script scales to the converged plasma energy", "program": "dft"}, "notes": ["The DFT code relaxed the crystal again in r²SCAN, where its volume is the same. Linear response gave its harmonic phonons and their coupling to the electrons, on a mesh that stands for a supercell 11 Å wide. The electrons' smearing of 0.4 eV, with which the phonons were calculated, can hide a weak charge-density wave. For the sums over the Fermi surface, the phonons and their coupling were interpolated onto a much denser mesh."], "caution": "Some of these results are doubtful; see the notes after them.", "structure": {"cell": {"a": 6.317, "b": 3.685, "c": 7.109}, "sites": [["Zr", "4c", 0.0174, 0.25, 0.1843], ["Co", "4c", 0.137, 0.25, 0.5605], ["P", "4c", 0.276, 0.25, 0.8889]], "relaxed_in": "r²SCAN", "starting_structure": "a calculated one from the Materials Project"}, "values": {"resistivity_300K_microohm_cm": null}, "ground_state": {"method": "r²SCAN", "program": "dft", "energy_above_hull_meV_per_atom": 0, "magnetic_order": "none"}, "notes_on_the_results": {"notes": ["No value is given. It is a semimetal or a poor metal, with a plasma energy of 0.9 eV in r²SCAN, whose few carriers depend too much on the functional and the mesh.", "The run's numbers follow all the same. They may be far off.", "By the Boltzmann equation, phonons give a perfect crystal 65.3 μΩ cm at 300 K, as the inverse of its mean conductivity. It is 96.7 along a, 50.4 along b and 63.5 along c.", "Carriers, in r²SCAN: a plasma energy of 0.94 eV, 0.07 states per eV per atom at the Fermi level, and a root mean square speed of 0.26 × 10⁶ m/s. The plasma energy is a root mean square over directions. It is 0.798 along a, 1.08 along b and 0.914 along c. The density of states is averaged over much less than 0.1 eV, and a mean over that range differs from it.", "Scattering: λ = 0.06, and λ_tr = 0.05 with each collision counted by how much it turns the current. Half of λ_tr comes from phonons under 25.2 meV. The lifetime, by Drude's formula, is 85.2 fs.", "In μΩ cm, the resistivity is 1207 λ_tr over the square of the plasma energy in eV, times 0.90 for how fully 300 K excites the phonons, and times 0.98 for the rest: the current favours the states that scatter least, and the bands change within kT of the Fermi level. With only the temperature and the phonons' excitation changed, as in Ziman's formula, it rises by 0.398% per K at 300 K, and falls to 6.43 μΩ cm at 77 K, where that formula errs high. Half of the resistivity at 77 K comes from phonons under 21.6 meV.", "The mean free path, weighted by the current, is 26.1 nm. A square wire 8 nm wide along b, the best of three directions at right angles, would have 160 μΩ cm, if its walls scatter every electron diffusely. Wires in other directions may differ: in our two tests on cubic metals, they gave up to 7% more in NiAl, and about twice as much in ReO₃.", "By Drude's formula, the resistivity is scaled from the plasma energy on the Fermi surface's mesh to the converged one. The mean free path isn't scaled, and its change with the mesh isn't given. With an eighth of the points on the mesh for the Fermi surface, the resistivity comes out 4% lower, and changes by up to 5% along single directions, and the wire's differs by 2%. That is usually mostly the coarser mesh's own error, and no error bar. The full mesh's density of states is within 3% of the converged one. The phonons' own mesh wasn't refined. At q = (0, 0, 0.5), q = (0, 0.5, 0), q = (0, 0.5, 0.5), q = (0.5, 0, 0.5), q = (0.5, 0.5, 0) and q = (0.5, 0.5, 0.5) in the reciprocal axes of the cell that is given, where a distortion would double the primitive cell, the phonons are merely interpolated, so an instability there could be missed."], "on_the_method": {"known_error": "In our tests it gave 0.35 to 1.6 times the measured resistivities of 37 compounds, and typically 0.85 times. Those runs had passed the checks that this one failed."}}, "run_times": {"this_property": ["r²SCAN single point, 2 runs (12 atoms): 5 s (60 k-points) and 41 s (540 k-points) on 4 vCPUs (Intel Xeon).", "r²SCAN relaxation (12 atoms, 224 k-points, 3 steps): 11 s on 4 vCPUs (Intel Xeon 6975P-C).", "r²SCAN DFPT electron–phonon coupling with its ground state, Boltzmann resistivity and Eliashberg equations (12 atoms, 324 k-points, 12-point q-mesh, 6,144-point fine k- and q-mesh): 42 min on 60 vCPUs (Intel Xeon).", "Together these used 42 vCPU-hours."]}}